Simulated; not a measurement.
{"formula": "NbB2", "space_group": "P6/mmm", "property": "shifts of the vibrations at Γ with pressure", "method": {"name": "harmonic modes at Γ, from force constants by perturbation theory in r²SCAN, in cells with 2% less and more volume, with the shape and atoms relaxed", "program": "The DFT code, with our own scripts for the modes and their slopes", "known_error": "In our only test on a metal, Sb, the slope was nearly twice the measured one, while in 14 insulators without moments, half of 62 measured slopes, all under 10 cm⁻¹ per GPa, were met within 0.4."}, "notes": ["A Grüneisen parameter is −d ln ν/d ln V, and a slope is that times the frequency over the bulk modulus, both at zero pressure and 0 K.", "In our tests, two codes' Grüneisen parameters differed by up to 0.15 for lines above 170 cm⁻¹, and mostly by up to 0.4 for those from 90 to 150, and none under 90 was compared.", "The k-points can move a metal's low modes far: in our tests a denser mesh raised one by half in one metal, and made a large imaginary one real in another."], "caution": "Some of these results are doubtful; see the notes after them.", "values": {"highest_mode_slope_cm-1_per_GPa": 3.9, "highest_mode_gruneisen_parameter": 1.43, "least_gruneisen_parameter_of_modes_from_50_cm-1": 1.32, "modes": [{"frequency_cm-1": 426, "symmetry": "E1u", "allowed_in": "infrared", "gruneisen_parameter": 1.76, "slope_cm-1_per_GPa": 2.5, "kinetic_energy_and_motion": "B 81%, Nb 19%"}, {"frequency_cm-1": 476, "symmetry": "A2u", "allowed_in": "infrared", "gruneisen_parameter": 2.1, "slope_cm-1_per_GPa": 3.4, "kinetic_energy_and_motion": "B 81%, Nb 19%"}, {"frequency_cm-1": 552, "symmetry": "B1g", "allowed_in": "neither Raman nor infrared", "gruneisen_parameter": 1.32, "slope_cm-1_per_GPa": 2.5, "kinetic_energy_and_motion": "B 100%"}, {"frequency_cm-1": 801, "symmetry": "E2g", "allowed_in": "Raman", "gruneisen_parameter": 1.43, "slope_cm-1_per_GPa": 3.9, "kinetic_energy_and_motion": "B 100%; stretches B–B"}], "bulk_modulus_GPa": 295, "percent_change_of_axes_for_1_percent_of_volume": {"a": 0.29, "c": 0.41}}, "structure": {"cell": {"a": 3.103, "c": 3.322}, "sites": [["Nb", "1a", 0, 0, 0], ["B", "2d", "1/3", "2/3", 0.5]], "relaxed_in": "r²SCAN", "starting_structure": "a calculated one from the Materials Project"}, "ground_state": {"method": "r²SCAN", "program": "dft", "energy_above_hull_meV_per_atom": 0, "magnetic_order": "none"}, "notes_on_the_results": {"notes": ["If it's really a metal, free electrons largely hide the infrared lines.", "A separate calculation of its harmonic spectrum, by frozen waves, found no imaginary mode at its own wavevectors."]}, "run_times": {"this_property": ["r²SCAN relaxation in a fixed cell, 5 runs (3 atoms, 8,820 k-points, 1 step): 6 to 14 s each on 4 vCPUs, summing to 59 s.", "r²SCAN DFPT Γ-point phonons with their ground state, 3 runs (3 atoms, 8,820 k-points): 35 to 74 s each on 16 vCPUs (AMD EPYC), summing to 3.0 min.", "Together these used 53 vCPU-minutes."]}}